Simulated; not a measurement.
{"formula": "Ba2GdFeO6", "space_group": "Fm-3m", "property": "electric field gradients and quadrupole couplings", "method": {"name": "r²SCAN+U (U = 2.5 eV on Fe)", "program": "dft", "known_error": "In our tests on 74 crystals, none a known magnet or with a U, 83 quadrupole couplings lay typically 10% from the measured ones, but small ones can be far off, and in four salts with nearly degenerate d orbitals Fe's Mössbauer splittings were mostly 1.6 to 3 times too large."}, "notes": ["The gradients are for atoms at rest. Vzz is the tensor's principal value of largest size. A coupling is the size of eQVzz/h, for the isotope's tabulated quadrupole moment Q (Stone, IAEA, INDC(NDS)-0833, 2021).", "Spin–orbit coupling is left out, which can move the gradients at and beside Gd. In our tests it moved some heavy elements' by next to nothing, and Bi's in Bi₂Se₃ by over half.", "The gradient at Gd is less sure than the known error says: in our tests on three metals, Gd's was 0.4 to 1.6 times the measured one.", "The gradients are those of the magnetic state, whose order, uneven filling of the orbitals or slight distortion can give a site a gradient or an asymmetry that the structure's symmetry forbids. Where it makes a site's atoms differ, the largest is given. An NQR line leaves out the hyperfine field of that order, which would split it.", "The remaining notes are on the crystal's structure and ground state.", "In our tests on oxides, the gap in r²SCAN with a U missed measured ones by 0.5 eV on average, and was about as often too wide as too narrow.", "r²SCAN+U can choose the wrong magnetic order, or give one to a crystal that really has none."], "values": {"sites": {"Ba": {"Vzz_1e21_V_per_m2": -0.02, "asymmetry": 0.0, "isotope": "137Ba", "quadrupole_coupling_size_MHz": 0.115, "highest_NQR_line_MHz": 0.057}, "Gd": {"Vzz_1e21_V_per_m2": 0.32, "asymmetry": 0.0, "isotope": "155Gd", "quadrupole_coupling_size_MHz": 9.83, "highest_NQR_line_MHz": 4.92}, "Fe": {"Vzz_1e21_V_per_m2": -0.33, "asymmetry": 0.0}, "O": {"Vzz_1e21_V_per_m2": 9.83, "asymmetry": 0.01, "Vzz_axis": "along ⟨100⟩ (towards a neighbouring Fe)", "isotope": "17O", "quadrupole_coupling_size_MHz": 6.09, "highest_NQR_line_MHz": 1.83}}}, "structure": {"cell": {"a": 8.251}, "sites": [["Ba", "8c", 0.25, 0.25, 0.25], ["Gd", "4a", 0, 0, 0], ["Fe", "4b", 0.5, 0.5, 0.5], ["O", "24e", 0.272, 0, 0]], "relaxed_in": "r²SCAN+U (U = 2.5 eV on Fe)", "starting_structure": "a calculated one from the Alexandria database"}, "ground_state": {"method": "r²SCAN+U", "program": "dft", "energy_above_hull_meV_per_atom": 14, "magnetic_order": "antiferromagnetic"}, "notes_on_the_results": {"notes": ["Among the atoms of O, Vzz lies along 3 different directions.", "By Löwdin's projections, O's p orbital along the axis of Vzz holds 1.48 electrons, and the two across it 1.72 each on average. These counts move charge from anions to cations, so they compare only between sites with like neighbours, and to about 0.03 electron. In our tests such counts followed large changes of a gradient, but not always those of about 10%."]}, "run_times": {"this_property": ["r²SCAN+U single point with electric field gradients (20 atoms, 216 k-points, spin-polarised): 51 s on 16 vCPUs (Intel Xeon).", "r²SCAN+U single point (20 atoms, 216 k-points, spin-polarised): 64 s on 16 vCPUs (Intel Xeon).", "Together these used 31 vCPU-minutes."]}}